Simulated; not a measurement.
{"formula": "RbAlSiO4", "space_group": "Pna2_1", "property": "point defect", "of": {"defect": "interstitial H"}, "method": {"name": "HSE06 supercell at one k-point, with the atoms held where r²SCAN left them after a search in PBEsol, and corrected for its size", "program": "VASP 6.6.1, with our DFT code for the band gap and the permittivities, and pydefect 0.10.1 for the correction", "known_error": "Hydrogen's levels were 0.09 eV from measured ones on average in eight semiconductors, though in wide gaps it came out deep where a shallow state is also seen."}, "notes": ["Charges from +1 to −1 were calculated, in a supercell of 56 atoms whose images lie 10.2 Å apart. There, at one mean-value k-point, away from Γ, VASP relaxed eleven defect structures with PBEsol, and then, with r²SCAN, the best at each charge that the defect held. A relaxation stops, often at its first step in the second functional, once it is predicted to gain under 4 meV more in the first or 8 meV in the second, and that gain is counted. One that runs out of steps may have up to 50 meV left. The size correction (after Kumagai and Oba) uses a static permittivity of 6.5 to 7.7 by axis.", "Only its likeliest places were calculated, so a lower one may have been missed. Only the nearest neighbours are listed, so longer bonds may be left out.", "The remaining notes are on the crystal's structure and ground state.", "The gap in r²SCAN is typically 20 to 30% too narrow, by our tests."], "caution": "Some of these results are doubtful; see the notes after them.", "values": {"host_band_gap_eV": 6.25, "stable_charges": [1, -1], "transition_levels": [{"charges": "+1/-1", "above_valence_band_eV": 4.1, "below_conduction_band_eV": 2.15}]}, "structure": {"cell": {"a": 8.756, "b": 9.209, "c": 5.324}, "sites": [["Rb", "4a", 0.0011, 0.2065, 0], ["Al", "4a", 0.1875, 0.5832, 0.0196], ["Si", "4a", 0.1934, 0.416, 0.52], ["O", "4a", 0.0097, 0.415, 0.5184], ["O", "4a", 0.2423, 0.9595, 0.743], ["O", "4a", 0.2429, 0.0337, 0.2237], ["O", "4a", 0.2476, 0.7564, 0.1024]], "relaxed_in": "r²SCAN", "starting_structure": "a calculated one from the Materials Project"}, "ground_state": {"method": "r²SCAN", "program": "our DFT code", "energy_above_hull_meV_per_atom": 0, "magnetic_order": "none"}, "notes_on_the_results": {"notes": ["VASP then ran HSE06 on three of the defect's structures and on the perfect cell, with the atoms held. Those are the states that were stable in r²SCAN or might become so, and the hybrid hasn't tested any other charge. The valence-band top is the perfect cell's highest level, moved by r²SCAN's step from its k-point to the true top, and the gap of 6.3 eV is HSE06's by our DFT code.", "As the Fermi level rises through the gap, the defect's charge goes from +1 to −1. (+1/−1) lies 4.10 eV above the valence-band top and 2.15 eV below the conduction-band bottom. It takes more than one electron at once (negative U), and there the charge 0 lies 0.65 eV higher.", "Counting from the valence-band top, the study from r²SCAN's energies, in the same gap, has (+1/−1) at 4.00 eV.", "At a charge of +1, it has 1 O at 0.99 Å. At a charge of −1, it has 1 Al at 1.76 Å.", "HSE06 often makes so wide a gap too narrow, by a few tenths of an eV or, in the widest, by over 2 eV, so levels may lie further from one edge or both than is given, and one just inside the true gap may be missed."]}, "run_times": {"this_property": ["Our DFT code, r²SCAN single point (28 atoms, 24 k-points): 16 s on 4 vCPUs (AMD EPYC).", "Our DFT code, HSE06 single point with band energies (28 atoms, 18 k-points, bands at 1 k-point): 2.0 min on 16 vCPUs (AMD EPYC).", "Our DFT code, r²SCAN single point with band energies (28 atoms, 54 k-points, bands at 4 k-points): 26 s on 4 vCPUs (AMD EPYC).", "Our DFT code, r²SCAN DFPT Γ-point phonons, permittivity and Born charges with their ground state (28 atoms, 24 k-points, further k-points of its own for the field's response): 70 s on 16 vCPUs (AMD EPYC).", "pydefect, finite-size charge corrections, 13 runs: 2 s each on 4 vCPUs, summing to 26 s.", "Its runs, timed or not, include those on the perfect crystal, and the semilocal search for the defect's structures."]}}